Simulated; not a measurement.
{"formula": "SrCr2O7", "space_group": "P4_2/nmc", "property": "band gap", "method": {"name": "HSE06, without phonons or spin–orbit coupling, but for the values that name the coupling", "program": "dft", "known_error": "We have no test on chromates, and in our tests on 35 oxides of other early transition metals with wide gaps, HSE06 lay 1.0 eV above the measured edge of absorption on average."}, "notes": ["The chromate ion also absorbs light below this gap, by an excitation within the ion, so the gap is no edge of absorption."], "structure": {"origin_choice": 2, "cell": {"a": 11.153, "c": 9.598}, "sites": [["Sr", "8f", 0.0509, 0.9491, 0.25], ["Cr", "8g", 0.25, 0.1115, 0.517], ["Cr", "8g", 0.25, 0.6005, 0.9471], ["O", "4c", 0.75, 0.25, 0.1064], ["O", "4d", 0.25, 0.25, 0.4302], ["O", "8g", 0.25, 0.0059, 0.3988], ["O", "8g", 0.25, 0.5983, 0.1172], ["O", "16h", 0.0356, 0.6319, 0.6101], ["O", "16h", 0.1053, 0.1336, 0.1134]], "relaxed_in": "r²SCAN", "starting_structure": "a measured one from the Crystallography Open Database"}, "values": {"band_gap_eV": 3.92, "gap_type": "indirect, but nearly direct", "valence_top_at": "A", "conduction_bottom_at": "Γ", "least_direct_gap_eV": 3.95, "least_direct_gap_at": "Γ", "band_gap_with_spin_orbit_eV": 3.92}, "ground_state": {"method": "r²SCAN", "program": "dft", "energy_above_hull_meV_per_atom": 0, "band_gap_eV": 2.79, "magnetic_order": "none"}, "notes_on_the_results": {"notes": ["Spin–orbit coupling doesn't change the gap in r²SCAN on this structure, and so is taken not to change HSE06's."]}, "run_times": {"this_property": ["HSE06 single point with band energies (80 atoms, 4 k-points, bands at 3 k-points): 66 s on 32 vCPUs (AMD EPYC).", "r²SCAN+SOC single point with band energies (80 atoms, 8 k-points, with a search for the band edges over many further k-points): 1.9 min on 16 vCPUs (AMD EPYC).", "Together these used 65 vCPU-minutes.", "Of these, the runs added for a study of the band edges with spin–orbit coupling (methods run: r²SCAN+SOC) used 30 vCPU-minutes.", "A calculation may also rest on runs that weren't added for it."]}}